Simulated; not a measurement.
{"formula": "NiPtCuZn", "space_group": "F-43m", "property": "orbital make-up of the electronic states", "method": {"name": "r²SCAN, with Löwdin's projections of the states", "program": "our DFT code", "known_error": "In our tests on 61 crystals, our DFT code and VASP agreed within 0.05 eV on a centre and 1 point on a share nine times in ten, but another choice of orbitals often changes a share by 10 to 60% of itself, and typically moves a centre by 0.1 eV, or by 0.3 for an early metal's d and 0.7 for a metal's p."}, "notes": ["Our DFT code projects the states on free atoms' orbitals, made orthogonal by Löwdin's method, and our own script averages over energy, so counts and shares are approximate.", "A shell's centre is the mean energy of the middle 80% of its filled states, over all its element's atoms, and its marks are the means around their 10% and 90% points. Its count includes its share of the bonds, so a formally empty shell has one too.", "In our tests against measurement (in arXiv:1505.05245 and arXiv:2007.11150), r²SCAN put the d states of Zn and Cd 1.6 to 3.2 eV too high.", "Energies are from the Fermi level, and states are counted down to −12 eV, or −17 for Zn 3d. A shell may have gaps between its marks, so its centre is a mean and needn't be a level. Weight in a distant band can pull a mark far out, and the centre too.", "Densities of states are of both spins, and are converged to about 5%, except beside narrow peaks and in dips. Those at the Fermi level are averaged over about 0.1 eV, so beside a steep edge they take in its tail.", "The rest of the states lies in shells that aren't named, such as most elements' outer s, or in no orbital, as between the atoms. Most metals' empty p shells aren't projected on, so their neighbours' counts and shares take in part of that weight.", "These states are calculated without spin–orbit coupling, which would split Pt 5d."], "structure": {"cell": {"a": 5.862}, "sites": [["Ni", "4a", 0, 0, 0], ["Pt", "4b", 0.5, 0.5, 0.5], ["Cu", "4c", 0.25, 0.25, 0.25], ["Zn", "4d", 0.75, 0.75, 0.75]], "relaxed_in": "r²SCAN", "starting_structure": "a calculated one from the Open Quantum Materials Database"}, "values": {"filled_shells": {"Ni 3d": {"electrons_per_atom": 9.0, "centre_eV": -1.3, "lower_mark_eV": -3.2, "upper_mark_eV": -0.5}, "Pt 5d": {"electrons_per_atom": 9.3, "centre_eV": -3.48, "lower_mark_eV": -5.9, "upper_mark_eV": -1.1}, "Cu 3d": {"electrons_per_atom": 9.8, "centre_eV": -2.61, "lower_mark_eV": -4.3, "upper_mark_eV": -1.1}, "Zn 3d": {"electrons_per_atom": 10.0, "centre_eV": -7.24, "lower_mark_eV": -7.5, "upper_mark_eV": -6.1}}, "states_at_the_fermi_level_per_eV_per_atom": 0.2, "mean_states_per_eV_per_atom_in_ranges_from_the_fermi_level": {"−1.5 to 0 eV": 1.58, "−0.3 to 0 eV": 0.27, "0 to 0.3 eV": 0.22, "0 to 1.5 eV": 0.32}, "shares_at_the_fermi_level_percent": {"Ni 3d": 34, "Cu 3d": 15, "Pt 5d": 14, "Zn 3d": 1, "the rest": 36}, "states_at_the_fermi_level_per_eV_per_atom_of_its_element": {"Ni 3d": 0.27, "Pt 5d": 0.11, "Cu 3d": 0.12, "Zn 3d": 0.009}}, "ground_state": {"method": "r²SCAN", "program": "our DFT code", "energy_above_hull_meV_per_atom": 61, "magnetic_order": "none"}, "notes_on_the_results": {"notes": ["Within 1.5 eV of the Fermi level the density of states, per eV and atom and averaged over about 0.1 eV, is highest (2.76) at −0.65 eV. It stays above half of that from −0.93 to −0.48 eV. Within 1.5 eV of the Fermi level it is lowest (0.20) at +0.05 eV."]}, "run_times": {"this_property": ["Our DFT code, r²SCAN single point with density of states (4 atoms, 11×11×11 k-mesh, 19×19×19 k-mesh for the density of states): 18 s on 4 vCPUs (AMD EPYC)."]}}